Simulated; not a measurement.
{"step": "CHNH2* → CNH2* + H*", "face": "Mo(110)", "about": "Part of a network of reactions for the thermal atomic layer deposition of Mo on itself. The slab was cut from the crystal at rev-vdW-DF2's lattice (a = 3.149 Å), and is 6.7 Å thick, with its lowest 50% of atoms held. In rev-vdW-DF2's tests of this slab with Cl, CO and an adatom, a finer k-mesh than the energies' moved an energy of adsorption by up to 0.03 eV (1.5%), a wider cell (where the site was the same) by 0.02 eV (0.8%), and more held layers by 0.02 eV (0.9%), where the percentages are of those energies' mean size. ", "method": "Plane-wave PAW DFT in our DFT code. rev-vdW-DF2 made the structures and vibrations, from starts that learned potentials proposed, and r²SCAN+rVV10, optB88-vdW and RPBE are single points on those structures. optB88-vdW is close kin to rev-vdW-DF2, so their agreement shows little, and RPBE has no dispersion, so it binds large fragments too weakly. A star marks what is adsorbed. Each fragment is alone in its cell on a clean face, where a film that grows is crowded and rough. Energies are electronic, with no zero-point energy unless they say so. The slab is Mo64, with its lowest 32 atoms held, in a cell of 1.12 nm² by 22.5 Å, with a dipole correction. Its k-mesh is 2×2 shifted for structures and 3×3 for energies, which are extrapolated from a Gaussian smearing of 0.2 eV. Each energy had a search for lower electronic states. rev-vdW-DF2's also tested for a magnet, and the other methods have spin only where it found one. Wavenumbers are with the slab held still, so by the reduced mass the stretch of a bond to one of its atoms is too low, by up to about half where that atom is much the lighter. Reactants and products are each at their lowest found, and apart, from runs that aren't among those timed here. Atoms count as bonded within 1.22 times the sum of their covalent radii plus 0.1 Å, and hollows of different stacking aren't told apart.", "search": "The learned potential PET-MAD began 18 scans and 40 guesses with the bonds half made, and refined the lowest, which it also tried at 24 other places. Another learned potential climbed from 32 copies of the lowest tops. DFT tried 4 of the lowest paths, and a lower one may exist. Moves between sites and conformers are taken to be faster than the step. One calculator jumped between all these structures, which is the likely cause of any warning on its trajectory's energy.", "known_errors": ["Against 15 barriers of small molecules on Ru, Rh, Ir and NiAl, derived from measurements (three are those of functionals that match molecular beams, one of them RPBE), the mean absolute error was 0.41 eV (46% of the mean size) in rev-vdW-DF2, 0.50 (55%) in r²SCAN+rVV10, 0.35 (39%) in optB88-vdW and 0.16 (18%) in RPBE. On average rev-vdW-DF2 put the 7 from the gas 0.56 eV (77%) too low, the 5 splittings on the surface 0.29 eV (31%) too low and the 3 recombinations 0.28 eV (22%) too high. In rev-vdW-DF2, 29 differences between them of over 0.2 eV (0.87 on average) were 58% off, and 86% had the right sign. So rev-vdW-DF2 missed our pass mark (0.2 eV and 25%, with differences under 50% off and 85% right in sign). RPBE met it. Trends between faces are barely tested. No measured case had a halogen, a precursor or a large ligand, or was on Mo or a silicide.", "A random 162 steps were searched again on PET-MAD alone, about three times as hard and from another seed. In rev-vdW-DF2 its top was over 0.1 eV lower (about 14% of a typical barrier) in 24, and that much higher in 11. Only 10 of the lower ones were converged saddles that lead to the products, and those were at most 0.5 eV lower.", "As a test of the program alone, VASP made r²SCAN+rVV10 single points on the same structures for 1099 steps of smaller fragments without spin. Its barriers differed from our DFT code's by a mean 0.004 eV (0.6% of their mean size), and by at most 0.03."], "outcome": "The top is a saddle that was converged on DFT's forces, with a negative curvature along its mode. DFT relaxations from its two sides gave the structures before and after it. Those could stop at 0.05 eV/Å, so either may be a shelf and no true minimum.", "top_above_the_reactants_eV": {"rev-vdW-DF2": 0.34, "r²SCAN+rVV10": 0.35, "optB88-vdW": 0.36, "RPBE": 0.34, "range": "0.02 eV, 6% of their mean size (0.02 eV without RPBE)"}, "reaction_energy_eV": {"rev-vdW-DF2": -0.54, "r²SCAN+rVV10": -0.61, "optB88-vdW": -0.54, "RPBE": -0.54, "range": "0.07 eV, 13% of their mean size (0.07 eV without RPBE)", "signs": "agree"}, "rates": {"about": "By transition-state theory, at kT/h over the highest in free energy of the top and the two sides, with no tunnelling, diffusion or count of equivalent paths. Where two fragments meet, a constant is per site, and is to be multiplied by both coverages. The adsorbate's atoms vibrate harmonically on a rigid slab, with imaginary modes and those under 50 cm⁻¹ raised to that, which understates the entropy of what is loosely bound.", "°C": [200, 300, 400], "forward": {"rev-vdW-DF2_zero_point_change_to_the_top_eV": -0.12, "rev-vdW-DF2_prefactor_over_the_top_at_300_°C_per_s": "9.1e+12", "log10_rate_constant_per_s": {"rev-vdW-DF2": [10.4, 10.9, 11.3], "r²SCAN+rVV10": [10.4, 10.9, 11.2], "optB88-vdW": [10.2, 10.8, 11.2], "RPBE": [10.5, 10.9, 11.3], "range": [0.3, 0.1, 0.1], "range_without_RPBE": [0.2, 0.1, 0.1]}}, "backward": {"rev-vdW-DF2_zero_point_change_to_the_top_eV": -0.03, "rev-vdW-DF2_prefactor_over_the_top_at_300_°C_per_s": "9.5e+12", "log10_rate_constant_per_s": {"rev-vdW-DF2": [3.8, 5.4, 6.6], "r²SCAN+rVV10": [2.9, 4.7, 6.0], "optB88-vdW": [3.6, 5.3, 6.5], "RPBE": [3.7, 5.4, 6.6], "range": [0.9, 0.7, 0.6], "range_without_RPBE": [0.9, 0.7, 0.6]}}}, "in_rev-vdW-DF2": {"apart": {"CHNH2*": "C to 3 Mo; H to 1 Mo; N to 1 Mo", "CNH2*": "C to 3 Mo; N to 1 Mo", "H*": "H to 3 Mo"}, "along_the_path": {"before": {"eV_against_the_top_on_the_structures_mesh": -0.31, "parting_C1–H2_Å": 1.16, "bonded": "C to 3 Mo; H to 1 Mo; N to 1 Mo"}, "top": {"eV_against_the_top_on_the_structures_mesh": 0.0, "parting_C1–H2_Å": 1.61, "bonded": "C to 3 Mo; H to 1 Mo; N to 1 Mo"}, "after": {"eV_against_the_top_on_the_structures_mesh": -0.92, "parting_C1–H2_Å": 3.24, "bonded": "C to 3 Mo; H to 3 Mo; N to 1 Mo"}}, "at_the_top": {"bonds_to_the_slab_Å": {"C1–Mo(s)": [2.06, 2.13, 2.23], "H2–Mo(s)": [1.78], "N3–Mo(s)": [2.29]}, "own_bonds_Å": {"C1–N3": 1.42, "N3–H4": 1.02, "N3–H5": 1.02}, "bader_charge_e": -0.85, "bader_charges_e": {"C1": -0.37, "H2": -0.17, "N3": -1.09, "H4": 0.39, "H5": 0.39}, "work_function_eV": {"clean": 4.84, "with_it": 4.29}, "d_band_centre_of_the_bonded_atoms_when_clean_eV": -0.21, "largest_move_of_a_slab_atom_Å": 0.14, "wavenumbers_cm-1": "873i 191 225 364 384 469 540 612 768 1099 1135 1550 1680 3329 3435", "structure_Å": "C1 0.00 0.00 1.40; H2 -1.25 0.93 1.83; N3 0.98 0.53 2.28; H4 1.54 -0.14 2.81; H5 0.71 1.35 2.83; Mo(s) -1.29 1.03 0.05; Mo(s) -0.24 -1.59 0.10; Mo(s) 1.55 0.93 0.10"}}, "run_times": ["a search for a fragment's poses with the learned potential PET-MAD (69 atoms): 70 s on 16 vCPUs (AMD EPYC).", "a search for a step's saddles with the learned potential PET-MAD (69 atoms): 190 s on 16 vCPUs (AMD EPYC).", "rev-vdW-DF2 search for a saddle and its ends in our DFT code, with the learned potential PET-MAD choosing the steps, 2 runs (69 atoms): 264 to 830 s each on 16 vCPUs (AMD EPYC).", "rev-vdW-DF2 relaxation of a slab in our DFT code (64 atoms): 29 s on 16 vCPUs (AMD EPYC).", "rev-vdW-DF2 single point on a slab in our DFT code, with a search for lower electronic states, 3 runs (64 to 69 atoms): 19 to 248 s each on 16 vCPUs (AMD EPYC).", "r²SCAN+rVV10 single point on a slab in our DFT code, with a search for lower electronic states, 2 runs (64 to 69 atoms): 104 to 123 s each on 16 vCPUs (AMD EPYC).", "optB88-vdW single point on a slab in our DFT code, with a search for lower electronic states, 2 runs (64 to 69 atoms): 37 to 41 s each on 16 vCPUs (AMD EPYC).", "RPBE single point on a slab in our DFT code, with a search for lower electronic states, 2 runs (64 to 69 atoms): 27 to 32 s each on 16 vCPUs (AMD EPYC).", "searches for saddles and their ends with a learned potential, and not DFT (69 atoms): 13 s on one shared H100.", "rev-vdW-DF2 force constants of an adsorbate by finite differences in our DFT code (69 atoms): 334 s on 16 vCPUs (AMD EPYC)."]}